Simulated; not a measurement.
{"material": "amorphous In₁₉Se₈₁", "nominal_atomic_percent": {"In": 19.0, "Se": 81.0}, "how_its_cells_were_made": "A learned potential (a NEP) cooled 6 melts of about 100 atoms (starting temperature 1200 K) at 0.7 K/ps, under 0.3 GPa, and another, PET-MAD, annealed them. VASP, in r²SCAN+rVV10 without spin, then relaxed each glass's atoms and volume at 0 K. The melts were cooled under a load, which was chosen to bring six trial glasses near their measured densities. So fast a quench leaves more disorder than a real glass has, and the composition may really crystallise or unmix.", "cell": "Number 2 of 6. One cell's values scatter about the glass's.", "atoms_in_the_cell": {"In": 18, "Se": 79}, "structure": {"method": "A learned potential's quench, last relaxed in r²SCAN+rVV10 by our DFT code.", "cubic_cell_side_angstrom": 14.167, "positions_angstrom": {"In": [[13.98, 1.9, 12.29], [10.21, 6.83, 9.23], [0.6, 4.65, 0.49], [9.84, 7.81, 13.09], [13.14, 7.92, 0.79], [8.36, 6.19, 6.01], [4.88, 12.3, 1.16], [11.65, 7.64, 5.35], [4.79, 2.02, 10.59], [9.64, 7.64, 2.71], [5.71, 4.03, 7.06], [12.59, 5.33, 11.82], [2.23, 7.71, 2.95], [12.36, 9.62, 10.9], [8.5, 3.46, 10.01], [5.81, 5.91, 3.24], [4.52, 7.84, 6.68], [3.81, 1.61, 14.03]], "Se": [[10.94, 13.46, 1.2], [6.76, 0.04, 6.05], [13.36, 1.17, 6.19], [9.0, 13.78, 8.82], [6.93, 3.99, 4.82], [13.86, 11.68, 6.16], [3.21, 12.78, 10.98], [1.31, 12.9, 7.45], [3.71, 6.32, 1.19], [9.46, 12.42, 2.7], [11.09, 12.88, 8.19], [5.9, 1.02, 12.69], [6.99, 3.71, 13.93], [10.39, 5.57, 4.38], [9.97, 1.95, 11.52], [0.31, 10.96, 10.28], [6.46, 11.01, 9.98], [11.73, 9.69, 13.42], [10.05, 10.56, 10.05], [13.42, 3.41, 10.07], [0.9, 8.27, 6.56], [11.63, 9.3, 3.38], [1.69, 4.34, 7.31], [4.45, 9.57, 10.34], [1.36, 4.44, 9.59], [12.91, 12.17, 1.29], [9.4, 2.85, 2.72], [1.08, 9.68, 1.14], [4.54, 4.57, 11.1], [10.98, 6.35, 0.84], [2.4, 8.03, 8.33], [6.26, 12.75, 4.34], [0.05, 12.9, 3.1], [11.8, 2.38, 2.95], [3.03, 10.01, 4.08], [10.12, 13.0, 4.9], [12.2, 2.99, 5.16], [2.88, 1.3, 5.16], [4.29, 2.63, 2.2], [6.77, 4.93, 11.68], [5.09, 12.82, 9.36], [7.35, 7.9, 4.1], [8.8, 8.66, 10.69], [2.34, 9.66, 13.34], [4.53, 8.83, 13.98], [0.4, 6.62, 12.92], [12.57, 3.38, 13.93], [6.29, 6.41, 7.98], [8.36, 1.64, 1.15], [8.95, 0.79, 5.39], [13.36, 9.84, 7.45], [12.72, 7.3, 9.76], [6.13, 0.09, 2.49], [4.98, 7.88, 11.8], [7.85, 8.61, 0.48], [9.02, 13.99, 11.13], [4.87, 10.1, 2.6], [7.53, 5.46, 1.21], [3.38, 2.62, 7.18], [5.32, 10.3, 6.44], [13.75, 6.34, 6.32], [1.5, 0.41, 2.35], [9.67, 4.58, 7.98], [2.05, 3.07, 12.85], [9.99, 5.44, 11.72], [3.11, 13.3, 6.0], [3.65, 6.21, 4.87], [2.56, 13.47, 0.49], [6.34, 11.89, 13.21], [9.77, 8.32, 7.03], [12.37, 0.71, 8.25], [2.62, 4.31, 2.3], [0.02, 6.27, 2.71], [8.23, 10.95, 0.01], [2.64, 0.63, 9.94], [0.52, 12.27, 12.23], [12.9, 13.8, 11.93], [6.63, 2.13, 8.68], [7.22, 10.28, 7.77]]}}, "density": {"method": "The volume that VASP's r²SCAN+rVV10 gave after the learned potential's quench.", "known_error": "It was about 4% under the measured density in 32 chalcogenide glasses and films.", "g_per_cm3": 4.85}, "thermal_conductivity": {"method": "Calculated by the harmonic theory of Allen and Feldman, in r²SCAN+rVV10 without spin, by our plane-wave PAW DFT code. That relaxed the cell's atoms again at its volume, to 0.003 eV/Å, and found its force constants by perturbation theory, at 300 eV and Γ. They were interpolated to 4×4×4 wavevectors, with the long-ranged forces of the Born charges. A mode's diffusivity sums its couplings to the others by the heat flux, and we gave that sum's delta function a Gaussian's standard deviation of 0.36 meV, which is four spacings of the lower half of the modes. The modes have Bose–Einstein statistics, and the structure is frozen at every temperature. Anharmonicity, the long free paths of sound waves, any electrons' heat and a film's interfaces are left out.", "known_error": "It usually reads low, and it failed its check on changes. For about 35 chalcogenide glasses and films at room temperature, it gave a median of about 0.75 of the measured value, and 0.6 to 1.15 for eight in ten. Most bulk selenides read about 0.7, as did Ge₂Sb₂Te₅, the best-measured film, while one laboratory's films and two Te-rich glasses mostly read high. It followed the changes among bulk Ge–Ga–Se glasses, but among like tellurides it did worse than assuming none. Other temperatures are unchecked, and many such glasses soften or crystallise below 600 K.", "at_300_k_w_per_m_k": 0.165, "along_x_y_and_z_at_300_k_w_per_m_k": [0.166, 0.152, 0.178], "by_temperature_w_per_m_k": {"100 K": 0.151, "150 K": 0.16, "200 K": 0.163, "250 K": 0.164, "300 K": 0.165, "400 K": 0.166, "500 K": 0.167, "600 K": 0.167}}, "dielectric_response": {"method": "Perturbation theory in r²SCAN+rVV10 by our DFT code, on one shifted k-point, with the ions' part from the harmonic modes at Γ. One soft mode can dominate that part in a cell.", "known_error": "These weren't checked against measurements, and defect levels in a quenched cell's gap can inflate them. In 99 chalcogenide cells the electronic constant was a median 6% above that of a method in VASP, and the static one 9%. In this cell, the program warned that the k-points may be too few for this response.", "electronic_dielectric_constant": 9.18, "static_dielectric_constant": 17.2, "mean_born_charges_e": {"In": 3.05, "Se": -0.69}}, "run_times": ["r²SCAN+rVV10 relaxation, perturbation theory with a field and Allen–Feldman sums in our DFT code (97 atoms): 1,226 s on 16 vCPUs (AMD EPYC)."]}